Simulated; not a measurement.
{"formula": "Mg2ScTa3N6", "space_group": "C2/m", "property": "plasma frequency and Fermi velocity", "method": {"name": "r²SCAN", "program": "The DFT code and BoltzTraP2 26.3.1", "known_error": "In our tests on 28 metals, its plasma frequencies missed the measured ones by 13% in the median and were mostly too high, most of all in the magnets Fe and FeSn, at 1.7 and 2.6 times the measured."}, "notes": ["BoltzTraP2 interpolated the bands from 3913 irreducible k-points. The sums over the Fermi surface are at 300 K, without spin–orbit coupling. The plasma frequency is Drude's, unscreened. All electrons are taken to have one mean free path λ, which isn't calculated. Correlations that make electrons heavier are left out."], "structure": {"cell": {"a": 5.31, "b": 9.191, "c": 5.464, "beta": 108.82}, "sites": [["Mg", "4g", 0, 0.3341, 0], ["Sc", "2a", 0, 0, 0], ["Ta", "2d", 0, 0.5, 0.5], ["Ta", "4h", 0, 0.1741, 0.5], ["N", "4i", 0.2496, 0, 0.7383], ["N", "8j", 0.2486, 0.331, 0.7482]], "relaxed_in": "r²SCAN", "starting_structure": "a calculated one from the Alexandria database"}, "values": {"plasma_frequency_eV": 4.95, "rms_fermi_velocity_1e5_m_per_s": 5.7, "resistivity_times_mean_free_path_1e-16_ohm_m2": 12.1, "lowest_plasma_frequency_eV": 3.36, "highest_plasma_frequency_eV": 5.83, "resistivity_times_mean_free_path_along_best_axis_1e-16_ohm_m2": 8.98, "resistivity_times_mean_free_path_along_worst_axis_1e-16_ohm_m2": 23.5}, "ground_state": {"method": "r²SCAN", "program": "dft", "energy_above_hull_meV_per_atom": 104, "magnetic_order": "none"}, "notes_on_the_results": {"notes": ["The plasma frequency is 5.83 eV at 9° from the normal to the bc plane, 5.31 along b and 3.36 at 9° from c, with a root mean square of 4.95. On their own k-mesh, these sums have 0.30 states per eV and atom at the Fermi level.", "The resistivity times λ is 8.98 × 10⁻¹⁶ Ω m² at 9° from a, 10.6 along b and 23.5 at 9° from the normal to the ab plane, with a harmonic mean of 12.1."]}, "run_times": {"this_property": ["r²SCAN single point with band energies, 8 runs (12 atoms, 360 k-points): from 9 s (bands at 165 k-points) to 30 s (bands at 1,956 k-points) on 16 vCPUs, summing to 2.3 min.", "BoltzTraP2, band interpolation and Boltzmann transport, 3 runs (12 atoms, 4 bands): from 4 s (165 irreducible k-points) to 9 s (1,241 irreducible k-points) on 4 vCPUs (AMD EPYC), summing to 17 s.", "BoltzTraP2, band interpolation and Boltzmann transport (12 atoms, 4 bands, 3,913 irreducible k-points): 35 s on 32 vCPUs (Intel Xeon).", "Together these used 57 vCPU-minutes."]}}